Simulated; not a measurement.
{"formula": "LiBi3O4Br2", "space_group": "Amm2", "property": "relaxed structure and formation energy", "method": {"name": "r²SCAN", "program": "dft", "known_error": "On oxides and halides in our tests, it missed measured formation enthalpies by 0.07 eV per atom and volumes by 1% on average. Its competing phases and elements may have used any of our builds. Put on one zero, their energies agreed within 0.13 meV per atom in nine of ten, but about one magnetic run in fifty ended in another state."}, "notes": ["A learned potential took the relaxation's first steps, and DFT finished it. No distortion of lower symmetry was looked for, except any that an order of spins or orbitals brings, so the crystal may be unstable against one.", "The values with spin–orbit coupling rest on a further run, with no atom moved. All the others leave it out. In our tests on four compounds of Pb, formation energies lay 0.12 eV per atom below measured enthalpies on average without the coupling, and 0.03 below with it.", "The hull is built from a list of measured and predicted phases of these elements, in the same method. Most of those were relaxed by a learned potential and then loosely by DFT, which in a few left the potential's cell as it was.", "Without spin–orbit coupling, which lowers free atoms of Tl, Pb, Bi and Po, the cohesive energy is too high.", "A label such as Bi1 counts that element's sites, in the structure's order.", "The formation energy is relative to bcc Li, rhombohedral Bi, O₂ molecules and solid Br₂.", "The relaxed crystal is itself among the listed phases, one from the Materials Project.", "With spin–orbit coupling a gap in r²SCAN is usually too narrow, so it needn't be nearer the real one than the gap without."], "structure": {"cell": {"a": 5.504, "b": 5.509, "c": 12.66}, "sites": [["Li", "2a", 0, 0, 0], ["Bi", "2a", 0, 0, 0.3612], ["Bi", "2b", 0.5, 0, 0.5428], ["Bi", "2b", 0.5, 0, 0.8637], ["O", "8f", 0.2531, 0.2463, 0.4517], ["Br", "2a", 0, 0, 0.7105], ["Br", "2b", 0.5, 0, 0.2019]], "relaxed_in": "r²SCAN", "before_relaxation": {"source": "a calculated one from the Materials Project", "space_group": "Amm2", "cell": {"a": 5.577, "b": 5.569, "c": 12.736}, "sites": [["Li", "2a", 0, 0, 0], ["Bi", "2a", 0, 0, 0.3622], ["Bi", "2b", 0.5, 0, 0.5453], ["Bi", "2b", 0.5, 0, 0.8655], ["O", "8f", 0.2523, 0.2468, 0.4546], ["Br", "2a", 0, 0, 0.7178], ["Br", "2b", 0.5, 0, 0.2079]]}}, "values": {"formation_energy_eV_per_atom": -1.444, "energy_above_hull_meV_per_atom": 0, "cohesive_energy_eV_per_atom": 3.69, "band_gap_eV": 2.84, "gap_is_direct": false, "least_direct_gap_eV": 3.37, "density_g_per_cm3": 7.42, "volume_Å3_per_atom": 19.19, "magnetic_order": "none", "formation_energy_with_spin_orbit_eV_per_atom": -1.309, "band_gap_with_spin_orbit_eV": 2.31, "least_direct_gap_with_spin_orbit_eV": 2.84, "dimensions_of_bonding": 3, "is_polar": true, "nearest_neighbours_Å": {"Li–O": 2.07, "Bi–O": 2.24, "Bi–Br": 3.35}, "neighbours": {"Li": "4 O at 2.07 Å [LiO₄, all to one side, with angles of 85 and 146°]", "Bi1 and Bi3": "4 O at 2.25 to 2.26 Å, 2 Li at 3.25 to 3.27 Å and 4 Br at 3.35 to 3.43 Å", "Bi2": "4 O at 2.24 Å and 4 Br (2 at 3.41 and 2 at 3.48 Å)", "O": "1 Li at 2.07 Å and 3 Bi (1 at 2.24, 1 at 2.25 and 1 at 2.26 Å)", "Br1 and Br2": "6 Bi at 3.35 to 3.48 Å"}, "shortest_distances_of_other_pairs_Å": {"Bi–Bi": 3.57}, "lowest_mixture_of_other_formulas": [{"formula": "Bi4O5Br2", "space_group": "P2_1", "share_of_atoms": 0.786, "formation_energy_eV_per_atom": -1.297, "structure_is_from": "the Materials Project"}, {"formula": "LiBr", "space_group": "P6_3mc", "share_of_atoms": 0.114, "formation_energy_eV_per_atom": -1.743, "structure_is_from": "the Materials Project"}, {"formula": "Li3BiO3", "space_group": "P-1", "share_of_atoms": 0.1, "formation_energy_eV_per_atom": -1.79, "structure_is_from": "the Materials Project"}], "energy_above_that_mixture_meV_per_atom": -46}, "notes_on_the_results": {"notes": ["Through its 4 O, Li shares edges with 4 Bi, and corners with 4 Bi. Through its 4 O and 4 Br, Bi1 shares faces with 4 Bi, edges with 2 Li and 6 Bi, and corners with 4 Bi. Through its 4 O and 4 Br, Bi2 shares a face with 1 Bi, edges with 8 Bi, and corners with 4 Li and 8 Bi. Through its 4 O and 4 Br, Bi3 shares faces with 5 Bi, edges with 2 Li and 2 Bi, and corners with 8 Bi.", "The LiBr in the mixture lies 7 meV per atom below its usual form, which is in space group Fm-3m (COD 9008664).", "Another structure of this formula, one from the Materials Project in space group Cmcm, lies 4 meV per atom below the crystal, which counts as a tie, and has nearly the same volume.", "No moments survive from a start with parallel spins.", "The band gap is indirect, from a point near k = (0.5, 0.4, 0.96) to the zone-boundary point k = (0, 0, 1). The least direct gap lies at the zone-boundary point k = (0, 0, 1). Here k is in the reciprocal axes of the conventional cell.", "Without spin–orbit coupling, a wide gap in r²SCAN of an oxide of Bi is typically within about 10% of the measured edge of absorption."]}, "run_times": {"relaxation_and_ground_state": ["The learned potential PET-MAD, first guess at the structure, which DFT may not use (10 atoms): 15 s on 4 vCPUs (AMD EPYC).", "r²SCAN single point, 2 runs (10 atoms): 7 s (36 k-points) and 20 s (48 k-points, spin-polarised) on 4 vCPUs (Intel Xeon).", "r²SCAN relaxation (10 atoms, 48 k-points, 6 steps): 18 s on 4 vCPUs (Intel Xeon).", "r²SCAN relaxation (10 atoms, 200 k-points, 2 steps): 7 s on 16 vCPUs (AMD EPYC).", "r²SCAN single point with band energies, 3 runs (10 atoms, 48 k-points): from 10 s (bands at 11 k-points) to 24 s (bands at 19 k-points) on 4 vCPUs (Intel Xeon), summing to 54 s.", "r²SCAN+SOC single point with band energies, 2 runs (10 atoms, 36 k-points): 7 s (bands at 11 k-points) and 7 s (with a search for the band edges over many further k-points) on 16 vCPUs (AMD EPYC).", "Together these used 13 vCPU-minutes."]}}